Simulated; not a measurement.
{"formula": "Zn2TiO4", "space_group": "C2", "property": "electric field gradients and quadrupole couplings", "method": {"name": "r²SCAN", "program": "dft", "known_error": "In our tests on 74 crystals, 83 quadrupole couplings of various elements lay typically 10% from the measured ones, and within 25% four times in five, though small ones can be far off."}, "notes": ["The gradients are for atoms at rest. Vzz is the tensor's principal value of largest size. A coupling is the size of eQVzz/h, for the isotope's tabulated quadrupole moment Q (Stone, IAEA, INDC(NDS)-0833, 2021). A site's number counts its element's sites in the structure's order.", "The remaining notes are on the crystal's structure and ground state.", "The gap in r²SCAN is typically 20 to 30% too narrow, by our tests."], "caution": "Some of these results are doubtful; see the notes after them.", "structure": {"cell": {"a": 16.764, "b": 11.994, "c": 6.003, "beta": 90.19}, "sites": [["Zn", "2a", 0, -0.0003, 0], ["Zn", "2b", 0, 0.5, 0.5], ["Zn", "4c", 0.0623, 0.7509, 0.7457], ["Zn", "4c", 0.0632, 0.2517, 0.7439], ["Zn", "4c", 0.1249, 0.8784, 0.2495], ["Zn", "4c", 0.1252, 0.3782, 0.2589], ["Zn", "4c", 0.1862, 0.0052, 0.7608], ["Zn", "4c", 0.188, 0.5044, 0.7558], ["Zn", "4c", 0.249, 0.2563, 0.5037], ["Ti", "2a", 0, 0.4963, 0], ["Ti", "2b", 0, 0.997, 0.5], ["Ti", "4c", 0.1244, 0.1293, 0.2484], ["Ti", "4c", 0.1256, 0.627, 0.2628], ["Ti", "4c", 0.2479, 0.7591, 0.9955], ["O", "4c", 0.0001, 0.3901, 0.7641], ["O", "4c", 0.0007, 0.8903, 0.7329], ["O", "4c", 0.0082, 0.1207, 0.2639], ["O", "4c", 0.0086, 0.6203, 0.235], ["O", "4c", 0.1165, 0.5096, 0.0162], ["O", "4c", 0.118, 0.0125, 0.4898], ["O", "4c", 0.1218, 0.0086, 0.0316], ["O", "4c", 0.1253, 0.5113, 0.4774], ["O", "4c", 0.1263, 0.7468, 0.47], ["O", "4c", 0.1273, 0.2474, 0.4739], ["O", "4c", 0.1321, 0.2433, 0.0145], ["O", "4c", 0.1329, 0.7451, 0.0096], ["O", "4c", 0.2418, 0.1363, 0.2401], ["O", "4c", 0.2412, 0.6349, 0.2302], ["O", "4c", 0.2496, 0.3651, 0.768], ["O", "4c", 0.2498, 0.8666, 0.7644]], "relaxed_in": "r²SCAN", "starting_structure": "a calculated one from the Materials Project"}, "values": {"sites": {"Zn1": {"Vzz_1e21_V_per_m2": -2.53, "asymmetry": 0.96, "Vzz_axis": "towards a neighbouring O", "isotope": "67Zn", "quadrupole_coupling_size_MHz": 7.47, "highest_NQR_line_MHz": 1.99}, "Zn2": {"Vzz_1e21_V_per_m2": -1.48, "asymmetry": 0.44, "Vzz_axis": "at 41° to its shortest bond (to O)", "isotope": "67Zn", "quadrupole_coupling_size_MHz": 4.35, "highest_NQR_line_MHz": 1.26}, "Zn3": {"Vzz_1e21_V_per_m2": -1.2, "asymmetry": 0.38, "Vzz_axis": "at 44° to its shortest bond (to O)", "isotope": "67Zn", "quadrupole_coupling_size_MHz": 3.55, "highest_NQR_line_MHz": 1.04}, "Zn4": {"Vzz_1e21_V_per_m2": -1.7, "asymmetry": 0.56, "Vzz_axis": "at 19° to its shortest bond (to O)", "isotope": "67Zn", "quadrupole_coupling_size_MHz": 5.0, "highest_NQR_line_MHz": 1.42}, "Zn5": {"Vzz_1e21_V_per_m2": 3.37, "asymmetry": 0.94, "Vzz_axis": "at 84° to its shortest bond (to O)", "isotope": "67Zn", "quadrupole_coupling_size_MHz": 9.93, "highest_NQR_line_MHz": 2.65}, "Zn6": {"Vzz_1e21_V_per_m2": -1.99, "asymmetry": 0.63, "Vzz_axis": "at 22° to its shortest bond (to O)", "isotope": "67Zn", "quadrupole_coupling_size_MHz": 5.86, "highest_NQR_line_MHz": 1.65}, "Zn7": {"Vzz_1e21_V_per_m2": -0.88, "asymmetry": 0.57, "Vzz_axis": "towards a neighbouring O", "isotope": "67Zn", "quadrupole_coupling_size_MHz": 2.61, "highest_NQR_line_MHz": 0.74}, "Zn8": {"Vzz_1e21_V_per_m2": -0.75, "asymmetry": 0.68, "Vzz_axis": "at 26° to its shortest bond (to O)", "isotope": "67Zn", "quadrupole_coupling_size_MHz": 2.22, "highest_NQR_line_MHz": 0.619}, "Zn9": {"Vzz_1e21_V_per_m2": 2.15, "asymmetry": 0.58, "Vzz_axis": "at 66° to its shortest bond (to O)", "isotope": "67Zn", "quadrupole_coupling_size_MHz": 6.35, "highest_NQR_line_MHz": 1.8}, "Ti1": {"Vzz_1e21_V_per_m2": -0.75, "asymmetry": 0.18, "isotope": "49Ti", "quadrupole_coupling_size_MHz": 4.46, "highest_NQR_line_MHz": 0.953}, "Ti2": {"Vzz_1e21_V_per_m2": 1.07, "asymmetry": 0.08, "isotope": "49Ti", "quadrupole_coupling_size_MHz": 6.42, "highest_NQR_line_MHz": 1.37}, "Ti3": {"Vzz_1e21_V_per_m2": 2.94, "asymmetry": 0.38, "isotope": "49Ti", "quadrupole_coupling_size_MHz": 17.6, "highest_NQR_line_MHz": 3.71}, "Ti4": {"Vzz_1e21_V_per_m2": 1.01, "asymmetry": 0.86, "isotope": "49Ti", "quadrupole_coupling_size_MHz": 6.05, "highest_NQR_line_MHz": 1.19}, "Ti5": {"Vzz_1e21_V_per_m2": 0.65, "asymmetry": 0.72, "isotope": "49Ti", "quadrupole_coupling_size_MHz": 3.86, "highest_NQR_line_MHz": 0.781}, "O1": {"Vzz_1e21_V_per_m2": 3.04, "asymmetry": 0.38, "isotope": "17O", "quadrupole_coupling_size_MHz": 1.88, "highest_NQR_line_MHz": 0.55}, "O2": {"Vzz_1e21_V_per_m2": 2.99, "asymmetry": 0.37, "isotope": "17O", "quadrupole_coupling_size_MHz": 1.85, "highest_NQR_line_MHz": 0.542}, "O3": {"Vzz_1e21_V_per_m2": 3.51, "asymmetry": 0.16, "isotope": "17O", "quadrupole_coupling_size_MHz": 2.17, "highest_NQR_line_MHz": 0.648}, "O4": {"Vzz_1e21_V_per_m2": 3.3, "asymmetry": 0.28, "isotope": "17O", "quadrupole_coupling_size_MHz": 2.04, "highest_NQR_line_MHz": 0.604}, "O5": {"Vzz_1e21_V_per_m2": 3.24, "asymmetry": 0.3, "isotope": "17O", "quadrupole_coupling_size_MHz": 2.01, "highest_NQR_line_MHz": 0.592}, "O6": {"Vzz_1e21_V_per_m2": 3.25, "asymmetry": 0.2, "isotope": "17O", "quadrupole_coupling_size_MHz": 2.01, "highest_NQR_line_MHz": 0.6}, "O7": {"Vzz_1e21_V_per_m2": 2.98, "asymmetry": 0.51, "isotope": "17O", "quadrupole_coupling_size_MHz": 1.85, "highest_NQR_line_MHz": 0.53}, "O8": {"Vzz_1e21_V_per_m2": 3.01, "asymmetry": 0.4, "isotope": "17O", "quadrupole_coupling_size_MHz": 1.87, "highest_NQR_line_MHz": 0.543}, "O9": {"Vzz_1e21_V_per_m2": 3.11, "asymmetry": 0.39, "isotope": "17O", "quadrupole_coupling_size_MHz": 1.92, "highest_NQR_line_MHz": 0.561}, "O10": {"Vzz_1e21_V_per_m2": 2.99, "asymmetry": 0.58, "isotope": "17O", "quadrupole_coupling_size_MHz": 1.85, "highest_NQR_line_MHz": 0.525}, "O11": {"Vzz_1e21_V_per_m2": 3.19, "asymmetry": 0.19, "isotope": "17O", "quadrupole_coupling_size_MHz": 1.98, "highest_NQR_line_MHz": 0.589}, "O12": {"Vzz_1e21_V_per_m2": 3.27, "asymmetry": 0.28, "isotope": "17O", "quadrupole_coupling_size_MHz": 2.02, "highest_NQR_line_MHz": 0.598}, "O13": {"Vzz_1e21_V_per_m2": 3.39, "asymmetry": 0.18, "isotope": "17O", "quadrupole_coupling_size_MHz": 2.1, "highest_NQR_line_MHz": 0.626}, "O14": {"Vzz_1e21_V_per_m2": 3.31, "asymmetry": 0.2, "isotope": "17O", "quadrupole_coupling_size_MHz": 2.05, "highest_NQR_line_MHz": 0.61}, "O15": {"Vzz_1e21_V_per_m2": 3.0, "asymmetry": 0.25, "isotope": "17O", "quadrupole_coupling_size_MHz": 1.86, "highest_NQR_line_MHz": 0.551}, "O16": {"Vzz_1e21_V_per_m2": 3.07, "asymmetry": 0.5, "isotope": "17O", "quadrupole_coupling_size_MHz": 1.9, "highest_NQR_line_MHz": 0.546}}}, "ground_state": {"method": "r²SCAN", "program": "dft", "energy_above_hull_meV_per_atom": 17, "magnetic_order": "none"}, "notes_on_the_results": {"notes": ["Where the asymmetry is near 1, Vzz's sign and axis say little."]}, "run_times": {"this_property": ["r²SCAN single point with electric field gradients (56 atoms, 72 k-points): 60 s on 16 vCPUs (AMD EPYC)."]}}